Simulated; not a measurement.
{"formula": "TiNbAlC", "space_group": "P-6m2", "property": "optical response and colour of a metal", "method": {"name": "r²SCAN", "program": "dft", "known_error": "In our tests on 21 metals, its reflectance near 633 nm missed the measured one by 4 percentage points in the median, but by 19 to 28 in copper, TiN and AuAl₂, and in an earlier test by 38 in VN."}, "notes": ["The spectrum is that of independent particles, without local fields or spin–orbit coupling. The free electrons' damping isn't calculated, but taken as 0.1 eV. The transitions between bands are smeared by 0.1 eV, and their lifetimes, which would smooth peaks and dips, are left out.", "A reflectance is a flat surface's at normal incidence, and the colour is that of its mirror reflection in daylight. They and ε are means over polarisations. The film is free-standing and has that mean ε, and the sunlight is AM1.5G. The sphere is far smaller than the wavelength, and a value for a range is a mean over photon energy. The dip is the lowest clear local minimum from 390 to 750 nm, and its place is only rough.", "The lowest plasmon is taken as the first energy at which ε₁ rises through zero with an ε₂ under 2, or under 5 if that zero is sharp. The strongest peak of energy loss can lie far higher. Over 8 eV ε₁ often grazes zero, so the plasmon can be many eV wide, and another zero could have counted. Its energy hasn't been tested against measurement."], "structure": {"cell": {"a": 3.069, "c": 13.878}, "sites": [["Ti", "2g", 0, 0, 0.3372], ["Nb", "2h", "1/3", "2/3", 0.1628], ["Al", "1a", 0, 0, 0], ["Al", "1d", "1/3", "2/3", 0.5], ["C", "2i", "2/3", "1/3", 0.256]], "relaxed_in": "r²SCAN", "starting_structure": "a calculated one from the Open Quantum Materials Database"}, "values": {"unscreened_plasma_energy_of_free_electrons_eV": 3.24, "least_unscreened_plasma_energy_over_polarisations_eV": 2.44, "polarisation_of_plasmon_and_onset": "across c", "lowest_plasmon_eV": 17.67, "interband_onset_eV": null, "reflectance_percent": {"450 nm": 47, "550 nm": 42, "633 nm": 46, "650 nm": 47}, "permittivity_at_633_nm": {"ε1": 4.2, "ε2": 16}, "dip_in_reflectance": {"wavelength_nm": 540, "reflectance_percent": 42}, "interband_ε2": {"0.5 eV": 32, "0.75 eV": 36, "1 eV": 33, "1.25 eV": 30, "1.5 eV": 22, "2 eV": 15, "3 eV": 16, "5 eV": 14}, "colour_CIELAB": {"L*": 72, "a*": 4, "b*": -3, "C*": 5}, "sunlight_absorbed_by_an_opaque_piece_percent": 48, "daylight_through_a_10_nm_film_percent": 30, "width_of_hyperbolic_range_eV": 0.0, "absorption_of_a_small_sphere_in_water_um2_per_um3": {"400 to 700 nm": 12, "700 to 1350 nm": 5.4}, "mean_interband_ε2_from_800_to_2500_nm": 31}, "ground_state": {"method": "r²SCAN", "program": "dft", "energy_above_hull_meV_per_atom": 0, "magnetic_order": "none"}, "notes_on_the_results": {"notes": ["The free electrons' plasma energy is 3.24 eV (3.6 across c and 2.4 along c). The plasmon is given for light polarised across c, where the crystal conducts best. That polarisation's ε₁ first rises through zero at 0.56 eV, but with an ε₂ of 37 that is too damped to count as a plasmon. The lowest zero that is sharp, or has little loss, is the plasmon at 17.67 eV.", "Up to 8 eV, the mean ε₂ of the transitions between bands has local peaks of 18 at 2.8 eV and 17 at 4.7 eV. For light polarised across c, the ε₂ of the transitions between bands is already over 1 at 0.3 eV, the lowest energy that is looked at, so no onset is given. A clear window, in which it stays under 1 just above the plasmon, is looked for only where the plasmon lies under 5 eV.", "Between 0.5 and 5 eV, a small sphere of it in water absorbs with its most prominent peak at 4.18 eV, where its cross-section for each volume is 31 μm² per μm³ and ε is 2.1 + 10i for the polarisation that absorbs most. The sphere's plasmon needs ε₁ near −3.5 and a small ε₂.", "From 4.71 eV to 5.24 eV, ε₁ is negative for one polarisation and positive for another, and that is the widest of several such stretches. But to count as hyperbolic it has to be larger in size than ε₂ in both, and no such range is 0.05 eV wide. Within that stretch it comes nearest at 4.96 eV, where ε is −2.6 + 15i across c and 1.6 + 14i along c."]}, "run_times": {"this_property": ["r²SCAN single point with independent-particle optics (8 atoms, 784 k-points, 56 empty bands): 8.1 min on 4 vCPUs (AMD EPYC)."]}}